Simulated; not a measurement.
{"formula": "ZrTe", "space_group": "P-6m2", "property": "dilute substitutional solute", "of": {"solute": "Sn"}, "method": {"name": "r²SCAN supercell, relaxed in a fixed cell and corrected for its strain", "program": "dft", "known_error": "In pure non-magnetic metals, plain r²SCAN missed 22 measured heats of solution by 0.13 eV on average and up to 0.5, 32 changes of volume by 0.6 Å³ and up to 3.8, with transition metals' the worst, and 18 bindings with a vacancy by 0.07 eV and up to 0.2, and all three heats at saturation were 0.3 to 0.7 eV too high; no compound was checked."}, "notes": ["One atom of Sn took the place of one of Te or Zr in a supercell of 54 atoms that repeats every 11.4 Å, and the atoms were relaxed in the fixed cell. Each of two unlike sites was calculated.", "The values leave out spin–orbit coupling."], "caution": "Some of these results are doubtful; see the notes after them.", "values": {"replaces": "Te", "heat_of_solution_from_its_element_eV": -0.23, "chemical_potential_of_the_replaced_atom_for_that_heat_from_its_element_eV": -1.75, "heat_of_solution_at_saturation_eV": 0.71, "change_of_volume_Å3_per_solute_atom": 1.7}, "structure": {"cell": {"a": 3.806, "c": 3.869}, "sites": [["Zr", "1a", 0, 0, 0], ["Te", "1d", "1/3", "2/3", 0.5]], "relaxed_in": "r²SCAN", "starting_structure": "a measured one from the Crystallography Open Database"}, "ground_state": {"method": "r²SCAN", "program": "dft", "energy_above_hull_meV_per_atom": 0, "magnetic_order": "none"}, "notes_on_the_results": {"notes": ["Its heat of solution on Te is −0.23 eV, counted from grey Sn (space group Fd-3m), so dissolving it gives off heat. That is for the growth of the host that favours the solute most, with a chemical potential, counted from the element at 0 K, of −1.75 eV for Te, in equilibrium with solid Zr₅Te₄ from the Materials Project. The heat would be 2.55 eV on Zr, in the growth that favours each. So those differences needn't be site preferences. The Sn prefers the site of Te to that of Zr by 3.19 eV where the host is grown poorest in Te, and the site of Te to that of Zr by 2.37 eV where it is poorest in Zr. At saturation the heat on Te is 0.71 eV, with chemical potentials, counted from the elements at 0 K, of −0.54 eV for Sn and −1.34 eV for Te, in equilibrium with solid Zr₃Te₄ (structure by analogy) and solid Zr₅Sn₄ from the Materials Project. That heat depends on how stable solid Zr₃Te₄ really is, for which only a predicted structure was used. The higher the heat at saturation, the less dissolves. r²SCAN puts grey tin about 0.1 eV too low beside the metal, which raises a heat that is counted from it.", "With the Sn on Te, relaxing moves the nearest atoms: 6 Zr by 0.02 Å inwards. The Sn stays on the site, and as nearest neighbours has 6 Zr at 2.91 Å. By the cell's stress and the host's bulk modulus, each atom of Sn would swell the crystal by 1.7 Å³, or 7% of a mean atom's volume. This state has no moments, and no run started with one on the solute.", "On Zr the Sn would change the volume by +14.8 Å³, and has 6 Te at 3.03 Å.", "No site between the atoms was calculated. Each cell was relaxed again after the Sn had been pushed 0.3 Å off its place, so that no symmetry could hold it. That gained no more than 0.02 eV. A lower form may still have been missed. Zero-point motion and the entropy of vibrations are left out.", "Only the neutral solute was calculated. The host's bands only touch or overlap slightly, so the real crystal may have a gap, and a charged solute may then cost less.", "The remaining notes are on the crystal's structure and ground state.", "The ground state's bands, in r²SCAN, touch or overlap only slightly, and that functional can close a real gap."]}, "run_times": {"this_property": ["Choice of a supercell: 4 s on 16 vCPUs (AMD EPYC).", "r²SCAN single point, 3 runs (2 atoms, 15×15×15 k-mesh): 7 to 9 s each on 4 vCPUs (AMD EPYC), summing to 25 s.", "r²SCAN single point, 4 runs (54 atoms): from 40 s to 81 s (both of those: 3×3×3 k-mesh, spin-polarised) on 16 vCPUs (AMD EPYC), summing to 4.3 min.", "r²SCAN relaxation in a fixed cell, 6 runs (54 atoms, 3×3×3 k-mesh): from 36 s (3 steps) to 2.3 min (6 steps) on 16 vCPUs (AMD EPYC), summing to 7.1 min.", "Together these used 3.1 vCPU-hours.", "Its runs, timed or not, include those on the perfect crystal, but not any shared ones behind its elements' energies and its competing phases."]}}